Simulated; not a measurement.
{"formula": "Sc3IrIn3Ge2", "space_group": "P-62m", "property": "Mössbauer parameters", "of": {"nucleus": "193Ir"}, "method": {"name": "r²SCAN", "program": "dft", "known_error": "These runs use's own PAW data, which differ from the ground state's."}, "notes": ["Spin–orbit coupling is left out, which can move the gradients at and beside Ir and In. In our tests it moved some heavy elements' by next to nothing, and Bi's in Bi₂Se₃ by over half."], "values": {"sites": {"Ir": {"isomer_shift_mm_per_s": 0.22, "quadrupole_splitting_mm_per_s": 0.66, "Vzz_1e21_V_per_m2": 4.3, "asymmetry": 0, "Vzz_axis": "along c"}}}, "structure": {"cell": {"a": 7.072, "c": 4.151}, "sites": [["Sc", "3f", 0.4001, 0, 0], ["Ir", "1a", 0, 0, 0], ["In", "3g", 0.7493, 0, 0.5], ["Ge", "2d", "1/3", "2/3", 0.5]], "relaxed_in": "r²SCAN", "starting_structure": "a calculated one from the Alexandria database"}, "ground_state": {"method": "r²SCAN", "program": "dft", "energy_above_hull_meV_per_atom": 42, "magnetic_order": "none"}, "notes_on_the_results": {"notes": ["The parameters are for atoms at rest. Velocities are for the γ ray of 73 keV. The splitting has the sign of eQVzz, for the ground level's tabulated quadrupole moment Q of +751 mb (Stone, IAEA, INDC(NDS)-0833, 2021).", "By Löwdin's projections in the DFT code, Ir's d orbitals hold 8.17 electrons, and dxy + dx²−y² − (dxz + dyz)/2 − dz² is +0.06, with z along the axis of Vzz. These counts move charge from anions to cations, so they compare only between sites with like neighbours, and to about 0.03 electron. A positive imbalance makes Vzz more positive, but uneven p orbitals, which aren't counted, often outweigh it.", "The isomer shift is against Ir metal, from the density at the nucleus by a straight line that is fitted to the measured shifts of 7 sites. So few sites make the known error itself unsure, and five of them are complex ions, which we calculated in salts of our own choice."]}, "run_times": {"this_property": ["r²SCAN single point with electric field gradients (9 atoms, 2,880 k-points): 2.3 min on 4 vCPUs (Intel Xeon).", "r²SCAN single point with electric field gradients on a coarser k-mesh as a check (9 atoms, 1,215 k-points): 46 s on 4 vCPUs (Intel Xeon).", "r²SCAN single point (9 atoms, 588 k-points): 29 s on 4 vCPUs (Intel Xeon).", "Together these used 14 vCPU-minutes."]}}